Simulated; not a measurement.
{"formula": "Rb2S2", "space_group": "P-62m", "property": "piezoelectric response", "method": {"name": "r²SCAN+rVV10, from the Berry phases and stresses of strained cells, the Born charges and the vibrations at Γ, at 0 K, with the response to a field in r²SCAN", "program": "dft", "known_error": "In our tests of r²SCAN on three crystals like wurtzite, d₃₃ was 2 to 20% from the measured one, and a soft crystal's coefficients, or those whose electrons' and atoms' parts largely cancel, can be much further off."}, "notes": ["The coefficients are the independent ones of one domain, in Voigt's notation, with x along a and y in the plane of a and b. e is for a held strain, and d for a free crystal. Both change sign in the inverted crystal.", "The remaining notes are on the crystal's structure and ground state.", "The gap in r²SCAN+rVV10 is typically 20 to 30% too narrow, by our tests."], "caution": "Some of these results are doubtful; see the notes after them.", "structure": {"cell": {"a": 8.855, "c": 5.981}, "sites": [["Rb", "3f", 0.3054, 0, 0], ["Rb", "3g", 0.6408, 0, 0.5], ["S", "2e", 0, 0, 0.3228], ["S", "4h", "1/3", "2/3", 0.1786]], "relaxed_in": "r²SCAN+rVV10", "starting_structure": "a calculated one from the Materials Project"}, "values": {"largest_longitudinal_e_C_per_m2": 0.04, "largest_longitudinal_d_pC_per_N": 3.2, "largest_shear_d_pC_per_N": 6.5, "size_of_hydrostatic_d_pC_per_N": 0.0, "largest_longitudinal_g_mV_m_per_N": 77.1, "largest_thickness_coupling_k2_percent": 0.1, "largest_shear_thickness_coupling_k2_percent": 0.7, "largest_clamped_film_e31f_C_per_m2": 0.07, "largest_harvesting_figure_GPa": 0.12, "e_C_per_m2": {"e11": -0.04}, "d_pC_per_N": {"d11": -3.2}, "elastic_constants_GPa": {"C11": 32.4, "C12": 18.8, "C13": 14.4, "C33": 22.0, "C44": 11.7}}, "ground_state": {"method": "r²SCAN+rVV10", "program": "dft", "energy_above_hull_meV_per_atom": 0, "magnetic_order": "none"}, "notes_on_the_results": {"notes": ["The longitudinal e is largest in size along a, at −0.04 C/m². Of that, +0.01 comes from the electrons with the atoms held, and −0.05 from the atoms' shifts, to which the vibration at 151 cm⁻¹ (78% S and 22% Rb, by kinetic energy) gives −0.09.", "A plate's most nearly longitudinal thickness vibration has a coupling k² of up to 0.1%, with the plate's normal along a. Along it, the static permittivity with the cell held is 4.7, and the stiffness against stretching is 32 GPa. A shear thickness vibration's k² is up to 0.7%, with the normal along the lattice's [1 −1 0]. Its motion is along (x, y, z) = (0.50, 0.87, 0.00), with an e of 0.04 C/m² in size and a stiffness at zero field of 6.8 GPa. The static permittivity along that normal is 4.7.", "In a film that its substrate holds in the plane, the transverse coefficient e₃₁,f, which is the charge on its faces for a stretch in the plane, is up to 0.07 C/m² in size, with the film's normal along a. With that normal, e₃₁,f is +0.07 C/m² for a stretch along (x, y, z) = (0.00, 1.00, 0.00), against +0.02 for one across that. Of the +0.07, −0.01 comes from the electrons with the atoms held, and +0.08 from the atoms' shifts, to which the vibration at 151 cm⁻¹ (78% S and 22% Rb, by kinetic energy) gives +0.15. The harvesting figure e₃₁,f²/ε is up to 0.12 GPa, with the normal along a, where the film's relative permittivity is 4.7.", "In size, the largest longitudinal d is 3.2 pC/N, along a. The largest voltage coefficient g of a plate with electrodes on its faces, which is d over the free crystal's permittivity, both along its normal, is 77.1 mV m/N, along a. The largest shear coefficient of any cut is 6.5 pC/N in size, with the field along the lattice's [1 −1 0], and the shear in a plane that contains the field. The crystal isn't polar, so an equal pressure on all sides gives no polarisation.", "No total e here reaches 0.1 C/m², and two programs' values can differ by 0.02 C/m², so e and the figures that follow from it are rough."]}, "run_times": {"this_property": ["r²SCAN+rVV10 finite-difference Γ-point phonons with their ground state (12 atoms, 45 k-points): 97 s on 4 vCPUs (Intel Xeon 6975P-C).", "r²SCAN DFPT permittivity and Born charges with their ground state (12 atoms, 45 k-points, further k-points of its own for the field's response): 17 s on 16 vCPUs (AMD EPYC).", "r²SCAN+rVV10 single point with Berry-phase polarisation, 5 runs (12 atoms, 96 k-points): 29 s to 2.1 min each on 4 vCPUs, summing to 5.2 min.", "Together these used 32 vCPU-minutes."]}}